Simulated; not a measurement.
{"formula": "W2O3(PO4)2", "space_group": "P2_1/m", "property": "refractive index and optical absorption", "method": {"name": "r²SCAN by independent particles, moved to HSE06's gap, without excitons, local fields, phonons or spin–orbit coupling", "program": "dft", "known_error": "In our tests on 54 crystals with direct gaps over 1.2 eV, it missed the refractive index measured below the gap by 3% on average, while Abbe numbers were about a quarter too high, and absorption near the edge was often only half the measured."}, "notes": ["If p, d or f levels of W form a band edge, spin–orbit coupling mixes them, which can brighten a weak or forbidden transition, though not one that parity forbids, and can shrink the spread between polarisations.", "The onsets share the error of HSE06's gap. In our tests on 25 oxides of early transition metals to which it gave 2 to 4 eV, HSE06 missed the measured gap, mostly an edge of absorption, by 0.4 eV on average, and was usually too wide.", "Coordinates of k are in the reciprocal axes of the conventional cell.", "The remaining notes are on the crystal's structure and ground state.", "The gap in r²SCAN is typically 20 to 30% too narrow, by our tests."], "caution": "The crystal's structure or ground state is in some doubt; see the notes after the results.", "values": {"refractive_index_at_long_wavelengths": 1.92, "electronic_permittivity": 3.7, "refractive_index_at_589_nm": 1.98, "refractive_index_at_589_nm_by_polarisation": {"along b": 1.92, "at 20° from a": 1.99, "at 23° from c": 2.01}, "birefringence_at_long_wavelengths": 0.08, "birefringence_at_589_nm": 0.088, "abbe_number": 25, "onset_of_direct_absorption_at_1_per_μm_eV": 3.97, "onset_above_band_gap_eV": 0.14, "onset_of_direct_absorption_at_10_per_μm_eV": 4.47, "direct_absorption_at_589_nm_per_μm": 0, "efficiency_of_an_ideal_solar_cell_0.5_μm_thick_by_direct_absorption_percent": 0.1}, "structure": {"cell": {"a": 7.845, "b": 12.541, "c": 7.853, "beta": 92.47}, "sites": [["W", "2e", 0.3601, 0.25, 0.6989], ["W", "2e", 0.6353, 0.25, 0.3086], ["W", "4f", 0.1535, 0.0032, 0.1905], ["P", "2e", 0.0729, 0.25, 0.3464], ["P", "2e", 0.7503, 0.25, 0.8952], ["P", "4f", 0.2513, 0.0044, 0.6154], ["O", "2a", 0, 0, 0], ["O", "2e", 0.2069, 0.25, 0.8434], ["O", "2e", 0.2082, 0.25, 0.4938], ["O", "2e", 0.4496, 0.25, 0.1901], ["O", "2e", 0.5551, 0.25, 0.852], ["O", "2e", 0.5603, 0.25, 0.5176], ["O", "2e", 0.7782, 0.25, 0.0857], ["O", "2e", 0.8964, 0.25, 0.4127], ["O", "4f", 0.0742, 0.0267, 0.6691], ["O", "4f", 0.1044, 0.1514, 0.2346], ["O", "4f", 0.1692, 0.6523, 0.1869], ["O", "4f", 0.2617, 0.5043, 0.42], ["O", "4f", 0.3312, 0.5952, 0.6976], ["O", "4f", 0.3332, 0.0252, 0.0855], ["O", "4f", 0.3729, 0.0977, 0.6686]], "relaxed_in": "r²SCAN", "starting_structure": "a calculated one from the Materials Project"}, "ground_state": {"method": "r²SCAN", "program": "dft", "energy_above_hull_meV_per_atom": 5, "magnetic_order": "none"}, "notes_on_the_results": {"notes": ["Every transition is moved up by 1.07 eV, which makes the least direct gap 3.86 eV, as in HSE06. The band gap in HSE06 is 3.83 eV, and without phonons nothing is absorbed between the two.", "The transition across r²SCAN's least direct gap, at the zone-boundary point k = (0, 0, 0.5), is weak: its Kane energy 2|p|²/m is 0.01 eV, as a mean over polarisations. The first transition at that point whose mean Kane energy is 1 eV or more lies 1.79 eV higher.", "Some polarisation reaches 1 per μm at 3.93 eV, and at 4.05 eV all of them do, a spread of 0.11 eV. The first polarisation lies along b and the last at 4° from a, 90° apart.", "Up to 11 eV, the mean ε₂, smoothed by 0.1 eV, has peaks of 1.6 at 4.7 eV and 5.3 at 6.4 eV.", "The remaining notes are on the crystal's structure and ground state.", "The crystal's relaxation began in space group P2_1 with 60 atoms in the primitive cell, and ended within 0.03 Å of the higher symmetry of space group P2_1/m.", "The crystal lies 5 meV per atom above another structure of this formula, one from the Materials Project in space group Pnma."]}, "run_times": {"this_property": ["HSE06 single point with band energies (60 atoms, 12 k-points, bands at 7 k-points): 74 s on 32 vCPUs (AMD EPYC).", "r²SCAN single point with independent-particle optics (60 atoms, 24 k-points, 417 bands, k·p interpolation between the k-points): 2.0 min on 16 vCPUs (AMD EPYC).", "r²SCAN single point with independent-particle optics (60 atoms, 24 k-points, 1 k-point for the optics, 131 empty bands): 59 s on 16 vCPUs (AMD EPYC).", "Together these used 87 vCPU-minutes."]}}